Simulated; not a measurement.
{"formula": "Ca2PaS4", "space_group": "Pbam", "property": "band gap", "method": {"name": "HSE06, without phonons or spin–orbit coupling", "program": "dft", "known_error": "We have no test on such magnets, and in our tests on four magnetic dioxides of actinides HSE06 missed the measured gap by 0.3 eV on average."}, "notes": ["Whether the gap is direct is judged in the zone of the magnetic cell, which is twice as large as the crystal's primitive cell and folds its bands.", "Spin–orbit coupling, which is left out, splits a partly filled f shell, and may change this gap markedly.", "The remaining notes are on the crystal's structure and ground state.", "Few compounds of Pa have been made, so a missing competing phase is likelier than usual.", "A partly filled 5f shell has several states in r²SCAN, and a calculation can end in one that is up to 0.1 eV per atom above the lowest, with another gap and another ranking of the magnetic orders.", "r²SCAN puts the filled 5f levels of protactinium too high and the empty ones too low, so the real gap may be much wider than r²SCAN's.", "r²SCAN can choose the wrong magnetic order, or give one to a crystal that really has none."], "caution": "The crystal's structure or ground state is in some doubt; see the notes after the results.", "values": {"band_gap_eV": 2.1, "gap_type": "direct", "least_direct_gap_eV": 2.1, "band_gap_with_spin_orbit_eV": null}, "structure": {"cell": {"a": 7.059, "b": 12.04, "c": 4.107}, "sites": [["Ca", "4g", 0.0848, 0.3159, 0], ["Pa", "2b", 0, 0, 0.5], ["S", "4g", 0.2502, 0.0425, 0], ["S", "4h", 0.1353, 0.7896, 0.5]], "relaxed_in": "r²SCAN", "starting_structure": "a calculated one from the Alexandria database"}, "ground_state": {"method": "r²SCAN", "program": "dft", "energy_above_hull_meV_per_atom": 40, "band_gap_eV": 0.74, "band_gap_with_spin_orbit_eV": 0.63, "magnetic_order": "antiferromagnetic"}, "notes_on_the_results": {"notes": ["HSE06 with spin–orbit coupling isn't set up here for magnets. The change that the coupling makes in r²SCAN would leave a gap of 1.99 eV, but what it does to this partly filled shell there needn't hold in HSE06.", "The remaining notes are on the crystal's structure and ground state.", "The ground state's moments on protactinium are the spins alone, without the orbital moments that spin–orbit coupling brings. The real moments on protactinium, and their order, may be quite different, or they may vanish."]}, "run_times": {"this_property": ["HSE06 single point with band energies, 2 runs (28 atoms, 12 k-points, bands at 6 k-points, spin-polarised): 6.6 to 8.3 min each on 32 vCPUs (Intel Xeon).", "PBEsol+U single point, 2 runs (28 atoms, 4 k-points, spin-polarised): 29 s to 4.6 min each on 4 vCPUs (Intel Xeon).", "PBEsol+U search for the lowest filling of the orbitals (28 atoms, 4 k-points, spin-polarised, light settings): 4.2 min on 4 vCPUs (Intel Xeon).", "Together these used 8.6 vCPU-hours."]}}